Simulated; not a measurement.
{"formula": "MoFeSi", "space_group": "F-43m", "property": "plasma frequency and Fermi velocity", "method": {"name": "r²SCAN", "program": "The DFT code and BoltzTraP2 26.3.1", "known_error": "In our tests on 28 metals, its plasma frequencies missed the measured ones by 13% in the median and were mostly too high, most of all in the magnets Fe and FeSn, at 1.7 and 2.6 times the measured."}, "notes": ["BoltzTraP2 interpolated the bands from 969 irreducible k-points. The sums over the Fermi surface are at 300 K, without spin–orbit coupling. The plasma frequency is Drude's, unscreened. All electrons are taken to have one mean free path λ, which isn't calculated. Correlations that make electrons heavier are left out.", "The remaining notes are on the crystal's structure and ground state.", "r²SCAN puts the magnetic metals Cr, Fe and Co too low in energy beside many of their compounds, so one that has been made can seem unstable, most of all where that element is among its competing phases."], "caution": "Some of these results are doubtful; see the notes after them.", "structure": {"cell": {"a": 5.502}, "sites": [["Mo", "4a", 0, 0, 0], ["Fe", "4c", 0.25, 0.25, 0.25], ["Si", "4b", 0.5, 0.5, 0.5]], "relaxed_in": "r²SCAN", "starting_structure": "a calculated one from the Open Quantum Materials Database"}, "values": {"plasma_frequency_eV": 0.7, "rms_fermi_velocity_1e5_m_per_s": 2.83, "resistivity_times_mean_free_path_1e-16_ohm_m2": 382}, "ground_state": {"method": "r²SCAN", "program": "dft", "energy_above_hull_meV_per_atom": 110, "magnetic_order": "none"}, "notes_on_the_results": {"notes": ["On their own k-mesh, these sums have 0.032 states per eV and atom at the Fermi level.", "In this method it has few carriers, whose number rests on a slight overlap of the bands, so these figures are only rough.", "The remaining notes are on the crystal's structure and ground state.", "The crystal lies 110 meV per atom above another structure of this formula, one from our own calculations in space group Cmcm.", "The ground state's bands, in r²SCAN, touch or overlap only slightly, and that functional can close a real gap."]}, "run_times": {"this_property": ["r²SCAN single point with band energies, 7 runs (3 atoms, 1,024 k-points): from 4 s (bands at 72 k-points) to 9 s (bands at 969 k-points) on 4 vCPUs (AMD EPYC), summing to 44 s.", "BoltzTraP2, band interpolation and Boltzmann transport, 4 runs (3 atoms, 3 bands): from 5 s (72 irreducible k-points) to 22 s (969 irreducible k-points) on 4 vCPUs (AMD EPYC), summing to 39 s.", "Together these used 5.5 vCPU-minutes."]}}